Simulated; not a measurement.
{"formula": "C30H30Er2N2O16", "space_group": "P-1", "property": "orbital make-up of the electronic states", "method": {"name": "r²SCAN+rVV10, with Löwdin's projections of the states", "program": "our DFT code", "known_error": "In our tests on 61 crystals, our DFT code and VASP agreed within 0.05 eV on a centre and 1 point on a share nine times in ten, but another choice of orbitals often changes a share by 10 to 60% of itself, and typically moves a centre by 0.1 eV, or by 0.3 for an early metal's d and 0.7 for a metal's p."}, "notes": ["Our DFT code projects the states on free atoms' orbitals, made orthogonal by Löwdin's method, and our own script averages over energy, so counts and shares are approximate.", "A shell's centre is the mean energy of the middle 80% of its filled states, over all its element's atoms, and its marks are the means around their 10% and 90% points. Its count includes its share of the bonds, so a formally empty shell has one too.", "What a shell has below the lowest energy that is counted, as in the 2s bands of N, O and F, is left out, so its count can be short.", "Energies are from the valence-band top, and states are counted down to −12 eV. A shell may have gaps between its marks, so its centre is a mean and needn't be a level. Weight in a distant band can pull a mark far out, and the centre too.", "The shares of the highest filled and the lowest empty state are means over any states that are degenerate with them. Those within 0.3 eV can differ, since a flatter band nearby can outweigh that state.", "The rest of the states lies in shells that aren't named, such as most elements' outer s, or in no orbital, as between the atoms. Most metals' empty p shells aren't projected on, so their neighbours' counts and shares take in part of that weight.", "The d shell of Er is wide enough to take in part of the neighbours' states, so its weight in the filled states can be too high.", "The remaining notes are on the crystal's structure and ground state.", "Er is calculated as trivalent, with its 4f electrons held in the core, so their moment and levels are left out. Its PAW file is pslibrary's, regenerated with an added f projector that was set by agreement with VASP.", "The gap in r²SCAN+rVV10 is usually too narrow, but the 4f levels that are left out, above all Pr's and Tb's, can really lie inside a wide gap, and make the real one narrower still."], "caution": "The crystal's structure or ground state is in some doubt; see the notes after the results.", "values": {"filled_shells": {"N 2p": {"electrons_per_atom": 2.9, "centre_eV": -3.89, "lower_mark_eV": -7.1, "upper_mark_eV": -0.1}, "H 1s": {"electrons_per_atom": 0.6, "centre_eV": -5.07, "lower_mark_eV": -8.6, "upper_mark_eV": -2.1}, "Er 5d": {"electrons_per_atom": 1.1, "centre_eV": -3.58, "lower_mark_eV": -6.9, "upper_mark_eV": -0.8}, "C 2p": {"electrons_per_atom": 2.6, "centre_eV": -4.5, "lower_mark_eV": -8.9, "upper_mark_eV": -0.7}, "O 2p": {"electrons_per_atom": 4.7, "centre_eV": -2.85, "lower_mark_eV": -6.7, "upper_mark_eV": -0.5}}, "shares_within_0.3_eV_of_the_valence_band_top_percent": {"N 2p": 34, "O 2p": 32, "C 2p": 22, "H 1s": 11, "the rest": 1}, "shares_within_0.3_eV_of_the_conduction_band_bottom_percent": {"C 2p": 75, "O 2p": 20, "Er 5d": 1, "the rest": 3}, "shares_of_the_highest_filled_state_percent": {"N 2p": 38, "O 2p": 28, "C 2p": 19, "H 1s": 13, "the rest": 1}, "shares_of_the_lowest_empty_state_percent": {"C 2p": 74, "O 2p": 21, "Er 5d": 1, "the rest": 4}}, "structure": {"cell": {"a": 8.532, "b": 10.162, "c": 10.574, "alpha": 63.04, "beta": 71.01, "gamma": 81.77}, "sites": [["N", "2i", 0.1357, 0.2319, 0.2823], ["H", "2i", 0.0118, 0.1282, 0.5117], ["H", "2i", 0.0486, 0.3213, 0.8934], ["H", "2i", 0.0634, 0.6959, 0.5868], ["H", "2i", 0.1049, 0.8507, 0.6088], ["H", "2i", 0.0692, 0.1433, 0.1628], ["H", "2i", 0.0803, 0.4127, 0.6088], ["H", "2i", 0.1405, 0.1524, 0.7334], ["H", "2i", 0.1941, 0.026, 0.2763], ["H", "2i", 0.2393, 0.6354, 0.9714], ["H", "2i", 0.2352, 0.4169, 0.6595], ["H", "2i", 0.2937, 0.9532, 0.8928], ["H", "2i", 0.2837, 0.1813, 0.1089], ["H", "2i", 0.3505, 0.3528, 0.1555], ["H", "2i", 0.4654, 0.7456, 0.7024], ["H", "2i", 0.5231, 0.9554, 0.7432], ["Er", "2i", 0.3672, 0.5632, 0.3423], ["C", "2i", 0.0144, 0.7985, 0.5929], ["C", "2i", 0.0249, 0.4001, 0.9395], ["C", "2i", 0.0796, 0.0853, 0.85], ["C", "2i", 0.0864, 0.8887, 0.0879], ["C", "2i", 0.134, 0.5776, 0.9834], ["C", "2i", 0.1588, 0.4767, 0.923], ["C", "2i", 0.1651, 0.9748, 0.938], ["C", "2i", 0.1794, 0.766, 0.1782], ["C", "2i", 0.1726, 0.1403, 0.2034], ["C", "2i", 0.2412, 0.3331, 0.2522], ["C", "2i", 0.3288, 0.448, 0.8438], ["C", "2i", 0.4393, 0.7595, 0.4483], ["C", "2i", 0.4824, 0.8569, 0.6142], ["C", "2i", 0.471, 0.8829, 0.4762], ["C", "2i", 0.5124, 0.9735, 0.6373], ["O", "2i", 0.108, 0.6851, 0.3143], ["O", "2i", 0.185, 0.4641, 0.5775], ["O", "2i", 0.2187, 0.4027, 0.328], ["O", "2i", 0.3281, 0.7428, 0.1182], ["O", "2i", 0.3497, 0.3645, 0.7787], ["O", "2i", 0.3703, 0.7886, 0.3503], ["O", "2i", 0.4513, 0.5074, 0.8394], ["O", "2i", 0.4809, 0.6284, 0.5226]], "relaxed_in": "r²SCAN+rVV10", "starting_structure": "a measured one from the Crystallography Open Database"}, "ground_state": {"method": "r²SCAN+rVV10", "program": "our DFT code", "energy_above_hull_meV_per_atom": 147, "magnetic_order_without_4f_moments": "none"}, "notes_on_the_results": {"notes": ["The remaining notes are on the crystal's structure and ground state.", "Its volume ends 6% smaller than in the measured structure from which it began."]}, "run_times": {"this_property": ["Our DFT code, r²SCAN+rVV10 single point with density of states (80 atoms, 3×3×3 k-mesh, 252-point k-mesh for the density of states): 5.4 min on 16 vCPUs (AMD EPYC)."]}}